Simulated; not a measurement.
{"formula": "Bi2Pt2O7", "space_group": "Fd-3m", "property": "doping limits", "method": {"name": "r²SCAN supercells of the charged native defects, at one k-point, corrected for their size, and set against HSE06's band edges", "program": "VASP 6.6.1, with our DFT code for the band edges and the permittivity, and pydefect 0.10.1 for the correction", "known_error": "Where two crystals' limits differed by 0.75 eV or more, the one with the lower value had reached the higher measured carrier density in 26 of 26 p-type pairs, mostly against three oxides, and 36 of 47 n-type ones, and in wide gaps the limits can be too hopeful by 0.7 eV or more."}, "notes": ["The limits are from vacancies of Bi, Pt and O; interstitial Bi, Pt and O; the antisites O on Bi, O on Pt, Bi on O, Bi on Pt, Pt on O and Pt on Bi. Net charges are in brackets, with any spin. With its electrons paired, each is taken at its usual charges, or, if it has none, at growing charges of both signs, up to one that is too great for it, and beyond 4 only as far as its ions' full charges lead. Unpaired electrons are tried where one of those states has a level for them. A listed state needn't be the defect's stable one anywhere in the gap, and at a high charge may include carriers that the host traps beside it. The supercell has 88 atoms, and its images lie 10.4 Å apart. There, at one mean-value k-point, away from Γ, VASP relaxed 89 defect structures with PBEsol, and then, with r²SCAN, each defect's best at each charge that it held. A relaxation stops, often at its first step in the second functional, once it is predicted to gain under 4 meV more in the first or 8 meV in the second, and that gain is counted. One that runs out of steps may have up to 50 meV left. The size correction (after Kumagai and Oba) uses a static permittivity of 34.", "A limit is the Fermi level at which the first of these native defects costs nothing, and says nothing of whether a dopant dissolves or is shallow.", "The remaining notes are on the crystal's structure and ground state.", "The ground state's two gaps alone don't show whether spin–orbit coupling has inverted the bands.", "With spin–orbit coupling a gap in r²SCAN is usually too narrow, unless the bands are inverted, so it needn't be nearer the real one than the gap without."], "caution": "The crystal's structure or ground state is in some doubt; see the notes after the results.", "structure": {"origin_choice": 2, "cell": {"a": 10.423}, "sites": [["Bi", "16c", 0, 0, 0], ["Pt", "16d", 0.5, 0.5, 0.5], ["O", "8a", 0.125, 0.125, 0.125], ["O", "48f", 0.4183, 0.125, 0.125]], "relaxed_in": "r²SCAN", "starting_structure": "a calculated one from the Materials Project"}, "values": {"host_band_gap_eV": 2.09, "p_type_limit_above_valence_band_eV": 0.95, "n_type_limit_below_conduction_band_eV": 0.76, "growth_for_these_limits": "the only one that competing phases leave"}, "ground_state": {"method": "r²SCAN", "program": "our DFT code", "energy_above_hull_meV_per_atom": 11, "magnetic_order": "none"}, "notes_on_the_results": {"notes": ["Aligned by the mean electrostatic potential, HSE06's valence-band top lies 0.71 eV below r²SCAN's, and its conduction-band bottom 0.39 eV above r²SCAN's, whose gap is 0.99 eV with the supercell's settings. These values leave out spin–orbit coupling, which narrows the ground state's gap by 0.25 eV. The chemical potentials are bounded by the crystal's competing phases, calculated in our DFT code with r²SCAN at 0 K, and by O₂ at 1000 K and 1 bar, with free energies from CODATA and the NIST-JANAF tables. Any lower form of its own formula is ignored. These energies put the crystal 11 meV per atom above its competing phases of other formulas, which is within the functional's error, so it is taken as level with them, which narrows the chemical potentials' range or fixes them.", "p-type limit: 0.95 eV, counted from the valence-band top into the gap. With the Fermi level there, the O vacancy (2+) costs nothing. This is with chemical potentials, counted from the elements at 0 K, of −1.58 eV for Bi, −0.06 eV for Pt and −1.08 eV for O, in equilibrium with solid Bi₂O₃ from the Materials Project, solid BiPt₂O₄ from our own calculations and solid Bi₃Pt₃O₁₁ from the Materials Project. By these energies the crystal can't form from O₂ at 1000 K and 1 bar (−1.10 eV for O). The limit depends on how stable solid BiPt₂O₄ really is, for which only a predicted structure was used.", "In that growth, with the Fermi level at the valence-band top, the formation energies, in the order in which the donors would pin it, are −1.89 eV for the O vacancy (2+), 0.12 eV for Bi on Pt (+), 1.62 eV for Bi on O (5+), 1.09 eV for Pt on Bi (+), 3.42 eV for interstitial Bi (3+), 4.79 eV for interstitial Pt (4+), 3.91 eV for Bi on O (3+), 3.13 eV for Pt on O (2+), 5.69 eV for interstitial Pt (3+, spin 1/2), 3.89 eV for interstitial Pt (2+), 4.75 eV for interstitial Bi (2+, spin 1/2), 4.34 eV for Pt on O (+, spin 1/2), 4.92 eV for interstitial Pt (+, spin 1/2) and 5.53 eV for Bi on O (+). Where a defect costs more at a greater charge, by these energies it never takes that charge with the Fermi level in the gap. Around the O vacancy (2+), its 4 nearest Bi (at first 2.26 Å away) move about 0.1 Å inwards.", "n-type limit: 0.76 eV, counted from the conduction-band bottom into the gap. With the Fermi level there, the Bi vacancy (3−) costs nothing. This is in the same growth. The limit depends on how stable solid BiPt₂O₄ really is, for which only a predicted structure was used.", "In that growth, with the Fermi level at the conduction-band bottom, the formation energies, in the order in which the acceptors would pin it, are −2.29 eV for the Bi vacancy (3−), −1.77 eV for the Pt vacancy (4−), 0.05 eV for Bi on Pt (−), 0.23 eV for interstitial O (2−), 0.96 eV for O on Bi (4−, spin 1/2), 0.85 eV for O on Bi (3−), 0.36 eV for Pt on Bi (−), 1.55 eV for O on Pt (4−), 2.15 eV for O on Pt (3−, spin 1/2), 1.72 eV for O on Bi (2−, spin 1/2), 4.37 eV for Pt on O (4−), 3.63 eV for Pt on O (3−, spin 1/2), 3.23 eV for Pt on O (2−), 3.54 eV for O on Pt (2−), 2.44 eV for O on Bi (−, spin 1), 3.50 eV for Pt on O (−, spin 1/2) and 5.96 eV for Bi on O (−). Where a defect costs more at a greater charge, by these energies it never takes that charge with the Fermi level in the gap. Around the Bi vacancy (3−), its 8 nearest O (at first 2.26 to 2.54 Å away) move by up to 0.1 Å outwards and 0.2 Å inwards.", "Interstitial Bi (5+), interstitial Bi (4+), O on Bi (+), O on Pt (2+), O on Pt (+), Pt on O (4+) and Pt on O (3+) are left out, since each doesn't hold that charge here, and takes electrons from the valence band or from distant atoms. Bi on O (4+), O on Bi (5−), O on Pt (6−), O on Pt (5−), Bi on O (3−) and Bi on O (2−) are left out, since each doesn't hold that charge here, and gives electrons to the conduction band or to distant atoms. Whether a defect holds a charge was tested only in PBEsol or r²SCAN, so a state that is left out might be held with the Fermi level between r²SCAN's band edge and HSE06's. A hole or an electron in a wide orbital that is made of a band's own states is taken to move with that band's edge from r²SCAN to HSE06. The formation energies above include that change, which is 0.39 eV for O on Bi (4−, spin 1/2) and 0.78 eV for Pt on O (4−).", "The remaining notes are on the crystal's structure and ground state.", "In our tests on compounds of Rh, Ir, Pd, Pt or Au with oxygen or a halogen, so narrow a gap in r²SCAN was typically 45 to 65% narrower than HSE06's, which may itself be too wide."]}, "run_times": {"this_property": ["Our DFT code, HSE06 single point (22 atoms, 4×4×4 k-mesh): 23 s on 16 vCPUs (AMD EPYC).", "Our DFT code, r²SCAN single point with band energies (22 atoms, 4×4×4 k-mesh, bands at 4 k-points): 14 s on 4 vCPUs (Intel Xeon).", "Our DFT code, r²SCAN DFPT Γ-point phonons, permittivity and Born charges with their ground state (22 atoms, 5×5×5 k-mesh, further k-points of its own for the field's response): 86 s on 16 vCPUs (AMD EPYC).", "Our DFT code, r²SCAN DFPT Γ-point phonons with their ground state (22 atoms, 7×7×7 k-mesh): 2.9 min on 16 vCPUs (AMD EPYC).", "pydefect, finite-size charge corrections, 121 runs: 1 to 3 s each on 4 vCPUs (AMD EPYC), summing to 2.1 min.", "Its runs, timed or not, include those on the perfect crystal, and any on an element, but not those behind its hull of competing phases."]}}